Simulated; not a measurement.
{"formula": "Ir2Zn", "space_group": "C2/m", "property": "Bader charges", "method": {"name": "r²SCAN, with Bader's analysis of the density", "program": "our DFT code", "known_error": "In our tests on over 100 crystals, our DFT code's and VASP's mean charges of an element differed by 0.01 e in the median, and by about 0.3 e at most, in perchlorates, where our DFT code's match a calculation with all the electrons."}, "notes": ["Sites are numbered by element in the order of the structure's list, and are given only where an element's atoms differ by 0.05 e or more.", "A Bader charge is not an oxidation state: in a salt it's usually smaller, and in an alloy it also counts how the atoms share the space.", "Our own script averages the atoms' charges, and gives any maximum of the density on a bond between two like atoms of a non-metal or metalloid to those atoms.", "Electrons between the atoms, as in an electride, count as an atom's unless the density has a maximum there.", "The values leave out spin–orbit coupling."], "caution": "The crystal's structure or ground state is in some doubt; see the notes after the results.", "structure": {"cell": {"a": 9.832, "b": 2.734, "c": 6.535, "beta": 106.36}, "sites": [["Ir", "4i", 0.1376, 0, 0.0147], ["Ir", "4i", 0.2052, 0, 0.6431], ["Zn", "4i", 0.476, 0, 0.6876]], "relaxed_in": "r²SCAN", "starting_structure": "a calculated one from the Alexandria database"}, "values": {"mean_charges_e": {"Ir": -0.29, "Zn": 0.59}, "charges_of_unlike_sites_e": {"Ir1": -0.25, "Ir2": -0.34}, "mean_basin_volumes_Å3": {"Ir": 16.0, "Zn": 10.2}}, "ground_state": {"method": "r²SCAN", "program": "our DFT code", "energy_above_hull_meV_per_atom": 61, "magnetic_order": "none"}, "notes_on_the_results": {"notes": ["The remaining notes are on the crystal's structure and ground state.", "Another structure of this formula, one from Alexandria in space group Cm, lies 23 meV per atom below the crystal."]}, "run_times": {"this_property": ["Our DFT code, r²SCAN single point with Bader charges (6 atoms, 1,152 k-points): 26 s on 4 vCPUs (AMD EPYC)."]}}